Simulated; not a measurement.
{"series": "Ru(dmbd)(CO)3* → Ru(CO)3* + dmbd* (dmbd is 2,3-dimethylbutadiene, C6H10), on the clean faces of conductors", "what_changes": "the face", "about": "These values are gathered from the members' own records, and the series may have further members that aren't given here. A pair of members is compared in the methods that have both. The methods disagree on it if two put it in opposite orders, each by more than any stated margin, and it's otherwise too close to tell if one is within that margin. Signs are counted likewise. A percentage is null where the mean size is within the margin. Agreement between methods doesn't show that they're right.", "quantities": [{"quantity": "the reaction's energy, in eV", "methods_and_checks": ["Plane-wave PAW DFT. rev-vdW-DF2 made the structures and vibrations, from starts that learned potentials proposed, and r²SCAN+rVV10, optB88-vdW and RPBE are single points on those structures. optB88-vdW is close kin to rev-vdW-DF2, so their agreement shows little, and RPBE has no dispersion, so it binds large fragments too weakly. A star marks what is adsorbed. Each fragment is alone in its cell on a clean face, where a film that grows is crowded and rough. Energies are electronic, with no zero-point energy unless they say so. Against 9 binding energies of H, O and small molecules on Ru, Rh and Ir, derived from measurements, the mean absolute error was 0.33 eV (29% of the mean size) in rev-vdW-DF2, 0.49 (43%) in r²SCAN+rVV10, 0.33 (29%) in optB88-vdW and 0.29 (25%) in RPBE. In rev-vdW-DF2, all of them were too strong. RPBE's error is mostly that of NH₃ and two alkanes, which it binds too weakly or not at all. In rev-vdW-DF2, 7 differences between them of over 0.2 eV (0.61 on average) were 25% off, and 100% had the right sign. So rev-vdW-DF2 missed our pass mark (0.2 eV and 25%, with differences under 50% off and 85% right in sign). Trends between faces are barely tested. No measured case had a halogen, a precursor or a large ligand, or was on Mo or a compound. In all 26 whole reactions that were checked against tabulated enthalpies (of metal halides, carbonyls and RuO₄), all four methods put the way from the gaseous precursor to the film too far uphill, by a mean 1.6 to 1.9 eV a molecule (47% to 57% of the mean size). Their spread doesn't show this error, and how it's shared among the steps is unknown."], "members": [{"member": "CsCl-type RuSi(110)", "note": "Ru(dmbd)(CO)3* is taken as it lands from the gas, with no full bond from its Ru to the slab. A form with one may be much lower, and may be the one in which it lands on another face.", "rev-vdW-DF2": -1.8, "r²SCAN+rVV10": -1.83, "optB88-vdW": -1.61, "RPBE": -0.85}, {"member": "Ru(0001)", "note": "Ru(dmbd)(CO)3* has a ligand that touches its Ru only by another atom than the usual C, which is 2.70 Å away. Ru(CO)3* has a ligand that touches its Ru only by another atom than the usual C, which is 2.60 Å away.", "rev-vdW-DF2": -0.54, "r²SCAN+rVV10": -0.63, "optB88-vdW": -0.34, "RPBE": -0.5}, {"member": "Ru(10-11)", "note": "Ru(CO)3* has a ligand that touches its Ru only by another atom than the usual C, which is 2.82 Å away.", "rev-vdW-DF2": -0.37, "r²SCAN+rVV10": -0.34, "optB88-vdW": -0.35, "RPBE": -0.43}, {"member": "Ru(10-15)", "rev-vdW-DF2": -0.94, "r²SCAN+rVV10": -0.98, "optB88-vdW": -0.98, "RPBE": -1.39}, {"member": "RuAl(100)", "note": "Ru(dmbd)(CO)3* is taken as it lands from the gas, with no full bond from its Ru to the slab. A form with one may be much lower, and may be the one in which it lands on another face.", "rev-vdW-DF2": -2.62, "r²SCAN+rVV10": -2.54, "optB88-vdW": -2.57, "RPBE": -2.78}, {"member": "RuAl(110)", "r²SCAN+rVV10": -1.36, "optB88-vdW": -1.19, "RPBE": -1.23}]}, {"quantity": "the barrier, as the rise from the reactants to the highest of them, the top and the products, in eV"}]}